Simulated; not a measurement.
{"material": "amorphous SiO₂/largely crystalline HfO₂ with an oxide layer of 50% Nd and 50% Sc, at 3.6×10¹⁴ cations/cm²", "family": "thinner and thicker dipole layers between amorphous silica and largely crystalline hafnia", "design": {"dopant": "Sc", "codopant": "Nd", "share": 50, "cations": 4}, "added_cations_1e14_per_cm2": {"Nd": 1.81, "Sc": 1.81}, "method": "Learned potentials made this structure. NEP89 quenched the two films, and PET-MAD relaxed them, and then, with every mass set to 25 u, melted the middle of the stack at 5000 K, held it at 3200 K for 4.5 ps, cooled it to 1400 K in 9 ps and then to 100 K, and relaxed it. r²SCAN in our DFT code at 500 eV (PAW, Γ point, dipole correction) then relaxed it for up to 12 steps, towards 0.12 eV/Å. Atoms tagged 0 stayed where the potentials put them, and those tagged 2 moved as one body. The undoped stacks' and crystalline oxides' values were calculated beforehand in our DFT code, with the same PAW files. A threshold shift is the vacuum step of a blank, which is the same stack with a layer of HfO₂, less this stack's. The learned potential is poor for open 4f shells, so it melted La in place of Nd, and only the DFT relaxation tells the two apart. There Nd is trivalent, with its 4f electrons held in the core, so their levels are left out of the gap. The blank's layer has as many cations as this one. What HSE06 adds to the blank is taken from a blank with eight. No cell was tested for whether bonds still join the silica to the hafnia.", "check_against_measurements": "At this dose the method failed its check. With La, Al and Y, mean shifts from the blank were 0.165 V off, where predicting no shift gives 0.166, though the three came out in the measured order. From the stack with no layer, which wasn't the check's zero, they were 0.05 V off. The measured values were interpolated or scaled from other doses, and the other elements and quantities are unchecked at this one. No measured shift was compared for Nd. Measured with Sc alone, in other stacks: −0.05 V for a whole film of its oxide, with fixed charge taken out (Adachi et al., ECS Transactions 11(4), 157, 2007).", "limits": "There is no silicon channel, gate metal or fixed charge, and the layer was put at the interface by hand. The potentials have no explicit long-range electrostatics. PET-MAD's energies favour large dipoles more than r²SCAN's do, so it probably exaggerates differences between layers. The slab's free faces can set its gap. The melt's height is fixed by an assumed volume for each oxide, which the added thickness mostly repeats.", "note": "This is one small glass. Its step scatters from glass to glass by 0.6 to 1.2 V, depending on the layer, so only the mean of many is a prediction. A state's shares are as our DFT code divides it among the atoms, and another division would give other shares.", "caution": "Some of these results are doubtful; see the notes after them.", "zero_of_the_shifts": "The blank only adds HfO₂ to HfO₂, which should shift nothing, yet its vacuum step lies 0.21 ± 0.05 V from that of the stack with no layer, for an unknown cause. So the zero of these shifts is unsure by about that much, and those from the blank were mostly more negative than the measured ones.", "threshold_shift_of_all_cells_V": {"mean": -0.239, "standard_error": 0.07, "cells": 127, "mean_from_the_stack_with_no_layer": -0.028}, "r2SCAN": {"vacuum_step_hafnia_less_silica_eV": -1.069, "slab_gap_eV": 4.555, "highest_filled_state_shares": {"Si": 0.0, "O": 0.95, "Hf": 0.04, "Sc": 0.0, "Nd": 0.0}, "lowest_empty_state_shares": {"Si": 0.02, "O": 0.25, "Hf": 0.06, "Sc": 0.64, "Nd": 0.03}, "threshold_shift_V": 0.002, "largest_force_left_eV_per_angstrom": 0.097, "dopants": {"Nd": {"effective_coordination_number": 6.53, "oxygen_bond_angstrom": 2.461, "share_of_its_oxygens_on_Si": 0.5, "share_of_its_oxygens_on_Hf": 0.64}, "Sc": {"effective_coordination_number": 3.69, "oxygen_bond_angstrom": 2.005, "share_of_its_oxygens_on_Si": 0.78, "share_of_its_oxygens_on_Hf": 0.33}}, "Si_O_Si_bridges": 42, "oxygens_on_one_Si": 12, "O_O_bonds": 0}, "structure_from_the_learned_potentials": {"cell_angstrom": [10.5, 10.5, 28.0], "elements": "Si Si Si O O Si O Si O O O O O Si O Si O Si O O O Si O O Si O O O O O Si Si Si O Si Si O Si O O O O Si O Si O O O O O Si Si O O O Si Si O O O Si O O Si O O O O O O O O Hf O O O Hf O O O O O O O O O O O Hf Hf O O O O Hf O Hf Hf Hf Hf Hf O O O O Hf O Hf O Hf Hf O O O O Hf O O Hf O Hf Hf Hf O O Hf Hf O Hf Hf O O O O Hf O O O O O O O O O O O O Sc O Sc Nd O Nd O", "tags": "1000001001111010101000100000111111001100000110100011111111101111011010001222122122122221111112211121212112121222112111222112211122122121112212211111111111", "positions_angstrom": [[4.309, 5.724, 12.026], [4.351, 6.326, 8.967], [2.448, 8.462, 8.118], [2.838, 4.144, 6.278], [7.627, 9.33, 5.42], [5.653, 1.527, 7.867], [5.166, 0.746, 9.197], [7.677, 0.293, 6.115], [6.146, 0.677, 6.548], [0.665, 4.145, 13.52], [7.683, 4.811, 18.334], [3.972, 6.181, 10.525], [4.537, 6.994, 12.993], [7.079, 5.138, 6.22], [10.344, 9.73, 12.744], [1.261, 4.443, 6.528], [1.522, 3.663, 10.78], [0.442, 7.311, 6.469], [4.161, 9.563, 13.301], [1.574, 8.473, 6.735], [0.241, 3.421, 5.727], [9.214, 2.897, 6.043], [8.985, 1.298, 9.911], [8.537, 1.519, 5.384], [8.112, 7.9, 6.05], [5.745, 7.101, 8.809], [7.882, 7.853, 7.671], [10.353, 6.924, 7.92], [9.539, 3.812, 10.206], [9.984, 0.87, 14.747], [0.186, 7.326, 9.476], [0.432, 8.362, 12.172], [6.741, 3.657, 12.606], [0.436, 5.903, 10.215], [7.291, 6.694, 8.66], [4.309, 4.074, 6.956], [6.158, 8.483, 14.582], [7.657, 7.739, 14.612], [3.362, 9.729, 8.466], [4.557, 2.524, 7.269], [8.149, 4.062, 5.659], [8.451, 0.153, 7.532], [8.473, 1.536, 8.401], [8.141, 4.235, 13.271], [4.081, 10.257, 9.793], [7.405, 5.312, 7.812], [1.437, 8.337, 9.36], [3.285, 7.091, 8.032], [7.002, 2.208, 8.471], [9.685, 7.836, 5.616], [4.633, 8.185, 14.077], [8.866, 2.508, 10.992], [8.037, 6.508, 10.077], [2.912, 5.04, 12.565], [9.637, 2.164, 12.354], [9.269, 10.208, 13.846], [3.378, 9.474, 11.882], [2.05, 8.563, 12.066], [3.115, 0.348, 11.0], [4.376, 4.826, 8.391], [1.837, 3.754, 12.386], [5.629, 4.787, 12.127], [2.607, 2.467, 12.888], [0.508, 4.35, 9.717], [0.984, 4.418, 8.148], [4.465, 8.952, 10.728], [2.864, 3.255, 17.539], [9.368, 2.627, 7.641], [8.96, 8.811, 14.754], [7.318, 6.586, 5.486], [1.026, 5.926, 5.89], [5.529, 4.662, 6.031], [1.333, 9.974, 18.494], [3.814, 6.496, 20.794], [6.302, 1.249, 22.553], [3.814, 9.995, 20.795], [6.647, 3.138, 18.527], [6.344, 6.496, 20.596], [1.097, 6.492, 20.617], [5.435, 3.032, 16.949], [6.301, 4.747, 22.55], [3.502, 1.242, 22.614], [8.135, 2.338, 15.589], [8.741, 8.243, 22.616], [1.056, 4.742, 22.573], [6.301, 8.252, 22.546], [9.071, 2.989, 20.801], [7.853, 7.061, 16.063], [6.643, 10.047, 18.442], [3.921, 8.269, 17.341], [5.218, 8.301, 18.952], [0.339, 4.753, 18.916], [7.796, 7.003, 13.202], [6.343, 10.003, 20.592], [2.353, 6.493, 22.196], [7.739, 1.452, 18.35], [1.084, 6.596, 18.444], [9.553, 2.862, 14.213], [10.189, 1.24, 21.096], [9.308, 1.205, 16.954], [7.594, 9.994, 22.181], [0.196, 6.951, 16.627], [1.098, 9.994, 20.615], [5.274, 10.005, 16.987], [2.646, 6.116, 17.24], [2.353, 2.991, 22.196], [7.923, 10.073, 16.76], [10.186, 4.74, 21.099], [7.748, 8.201, 18.504], [7.594, 6.493, 22.183], [2.353, 9.993, 22.197], [9.07, 9.991, 20.799], [10.358, 8.228, 18.918], [2.813, 10.0, 17.078], [6.346, 2.992, 20.593], [1.083, 2.904, 18.411], [4.05, 1.41, 15.385], [0.097, 2.768, 16.631], [7.594, 2.99, 22.182], [3.501, 8.243, 22.612], [4.932, 4.745, 21.077], [4.179, 4.733, 17.061], [6.623, 6.485, 18.468], [1.098, 2.987, 20.614], [3.817, 2.994, 20.797], [9.202, 8.357, 17.035], [3.862, 1.282, 17.402], [10.007, 8.072, 10.796], [4.931, 8.247, 21.075], [4.934, 1.245, 21.076], [2.423, 8.185, 18.72], [1.057, 8.244, 22.573], [8.74, 4.74, 22.614], [0.152, 6.999, 12.995], [10.187, 8.243, 21.098], [5.25, 6.538, 17.018], [10.338, 1.26, 18.881], [10.487, 9.979, 16.982], [1.058, 1.244, 22.573], [8.744, 1.239, 22.615], [2.337, 1.225, 18.781], [9.071, 6.492, 20.804], [3.5, 4.744, 22.611], [5.222, 1.222, 18.956], [3.583, 4.644, 15.144], [5.146, 4.76, 18.977], [7.829, 0.173, 13.366], [8.912, 6.223, 11.864], [7.305, 2.89, 11.277], [3.956, 2.912, 14.202], [6.365, 0.741, 14.995], [5.882, 2.689, 13.574], [1.72, 6.148, 14.867], [3.581, 7.869, 15.258]]}, "structure_after_r2SCAN": {"cell_angstrom": [10.5, 10.5, 28.0], "elements": "Si Si Si O O Si O Si O O O O O Si O Si O Si O O O Si O O Si O O O O O Si Si Si O Si Si O Si O O O O Si O Si O O O O O Si Si O O O Si Si O O O Si O O Si O O O O O O O O Hf O O O Hf O O O O O O O O O O O Hf Hf O O O O Hf O Hf Hf Hf Hf Hf O O O O Hf O Hf O Hf Hf O O O O Hf O O Hf O Hf Hf Hf O O Hf Hf O Hf Hf O O O O Hf O O O O O O O O O O O O Sc O Sc Nd O Nd O", "tags": "1000001001111010101000100000111111001100000110100011111111101111011010001222122122122221111112211121212112121222112111222112211122122121112212211111111111", "positions_angstrom": [[4.24, 5.861, 11.995], [4.351, 6.326, 8.967], [2.448, 8.462, 8.118], [2.838, 4.144, 6.278], [7.627, 9.33, 5.42], [5.653, 1.527, 7.867], [5.147, 0.782, 9.203], [7.677, 0.293, 6.115], [6.146, 0.677, 6.548], [0.574, 4.397, 13.449], [7.582, 5.068, 18.095], [3.894, 6.268, 10.492], [4.508, 7.158, 12.91], [7.079, 5.138, 6.22], [10.241, 9.901, 12.622], [1.261, 4.443, 6.528], [1.484, 3.734, 10.771], [0.442, 7.311, 6.469], [4.084, 9.769, 13.24], [1.574, 8.473, 6.735], [0.241, 3.421, 5.727], [9.214, 2.897, 6.043], [8.966, 1.337, 9.922], [8.537, 1.519, 5.384], [8.112, 7.9, 6.05], [5.745, 7.101, 8.809], [7.882, 7.853, 7.671], [10.353, 6.924, 7.92], [9.509, 3.863, 10.112], [9.818, 1.044, 14.615], [0.166, 7.362, 9.469], [0.337, 8.515, 12.115], [6.701, 3.8, 12.498], [0.409, 5.952, 10.222], [7.291, 6.694, 8.66], [4.309, 4.074, 6.956], [6.06, 8.688, 14.49], [7.548, 7.923, 14.493], [3.362, 9.729, 8.466], [4.557, 2.524, 7.269], [8.149, 4.062, 5.659], [8.451, 0.153, 7.532], [8.473, 1.536, 8.401], [8.081, 4.432, 13.155], [4.033, 10.322, 9.779], [7.405, 5.312, 7.812], [1.438, 8.343, 9.358], [3.285, 7.091, 8.032], [7.002, 2.208, 8.471], [9.685, 7.836, 5.616], [4.549, 8.37, 13.967], [8.835, 2.602, 10.943], [8.04, 6.515, 10.068], [2.82, 5.221, 12.509], [9.601, 2.344, 12.321], [9.128, 10.395, 13.68], [3.269, 9.631, 11.848], [1.962, 8.706, 12.073], [3.012, 0.465, 10.915], [4.376, 4.826, 8.391], [1.751, 3.926, 12.37], [5.539, 4.9, 12.075], [2.5, 2.651, 12.919], [0.48, 4.405, 9.699], [0.984, 4.418, 8.148], [4.385, 9.053, 10.755], [2.733, 3.527, 17.295], [9.368, 2.627, 7.641], [8.832, 9.007, 14.614], [7.318, 6.586, 5.486], [1.026, 5.926, 5.89], [5.529, 4.662, 6.031], [1.231, 10.242, 18.271], [3.718, 6.783, 20.561], [6.205, 1.536, 22.32], [3.718, 10.282, 20.563], [6.537, 3.405, 18.293], [6.247, 6.783, 20.364], [1.0, 6.779, 20.385], [5.312, 3.304, 16.724], [6.204, 5.034, 22.318], [3.406, 1.529, 22.381], [7.982, 2.543, 15.442], [8.645, 8.531, 22.384], [0.96, 5.029, 22.341], [6.205, 8.539, 22.314], [8.974, 3.276, 20.569], [7.742, 7.256, 15.952], [6.523, 10.303, 18.236], [3.81, 8.542, 17.144], [5.116, 8.582, 18.731], [0.22, 5.02, 18.682], [7.682, 7.157, 13.107], [6.247, 10.29, 20.36], [2.257, 6.78, 21.964], [7.608, 1.698, 18.171], [0.98, 6.857, 18.229], [9.493, 3.064, 14.186], [10.092, 1.528, 20.864], [9.162, 1.422, 16.784], [7.498, 10.281, 21.948], [0.105, 7.208, 16.408], [1.001, 10.281, 20.383], [5.162, 10.263, 16.776], [2.529, 6.346, 17.056], [2.256, 3.278, 21.964], [7.796, 10.325, 16.554], [10.089, 5.028, 20.866], [7.647, 8.476, 18.316], [7.498, 6.78, 21.951], [2.256, 10.28, 21.965], [8.974, 10.279, 20.567], [10.254, 8.491, 18.698], [2.698, 10.265, 16.863], [6.249, 3.279, 20.361], [0.958, 3.181, 18.163], [4.003, 1.612, 15.19], [-0.039, 3.014, 16.344], [7.497, 3.277, 21.95], [3.405, 8.53, 22.38], [4.836, 5.032, 20.845], [4.076, 5.005, 16.871], [6.54, 6.751, 18.223], [1.002, 3.274, 20.382], [3.72, 3.281, 20.565], [9.111, 8.6, 16.851], [3.748, 1.554, 17.181], [9.961, 8.158, 10.736], [4.835, 8.534, 20.842], [4.837, 1.532, 20.844], [2.316, 8.453, 18.506], [0.961, 8.531, 22.341], [8.644, 5.027, 22.382], [0.065, 7.179, 12.983], [10.09, 8.53, 20.866], [5.132, 6.815, 16.809], [10.22, 1.556, 18.649], [10.369, 10.224, 16.791], [0.961, 1.532, 22.341], [8.647, 1.527, 22.383], [2.205, 1.508, 18.54], [8.975, 6.78, 20.572], [3.404, 5.032, 22.379], [5.098, 1.504, 18.728], [3.538, 4.912, 14.961], [5.064, 5.035, 18.752], [7.694, 0.323, 13.167], [8.866, 6.292, 11.88], [7.277, 3.03, 11.185], [3.963, 3.157, 14.079], [6.275, 0.895, 14.831], [5.872, 2.807, 13.457], [1.646, 6.366, 14.719], [3.435, 8.065, 15.092]]}, "notes_on_the_results": {"known_limit": "Where our DFT code holds a lanthanide's 4f shell in the core, it uses pslibrary's PAW files with an added f projector. That projector was set by agreement with VASP, so a repeat in VASP isn't wholly independent. "}, "run_times": ["melt and quench of 2 cells with the learned potential PET-MAD, 64 runs (154 atoms): 2,997 to 4,966 s each on 4 vCPUs (AMD EPYC, Intel Xeon).", "r²SCAN relaxation in our DFT code, 128 runs (154 atoms): 98 to 805 s each on 16 vCPUs (AMD EPYC, Intel Xeon).", "HSE06 single point in our DFT code, 4 runs (154 atoms): 372 to 585 s each on 16 vCPUs (AMD EPYC)."]}